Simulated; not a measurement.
{"formula": "La3CdAlS7", "space_group": "P6_3", "property": "relaxed structure and formation energy", "method": {"name": "r²SCAN", "program": "dft", "known_error": "On compounds other than oxides and halides in our tests, it missed measured formation enthalpies by 0.06 eV per atom and volumes by 1.6% on average. Its competing phases and elements may have used any of our builds. Put on one zero, their energies agreed within 0.13 meV per atom in nine of ten, but about one magnetic run in fifty ended in another state."}, "notes": ["The hull is built from a list of measured and predicted phases of these elements, in the same method. Most of those were relaxed by a learned potential and then loosely by DFT, which in a few left the potential's cell as it was.", "A label such as S1 counts that element's sites, in the structure's order.", "Our list of phases has no other structure of this formula, so none was compared.", "The gap in r²SCAN is typically 20 to 30% too narrow, by our tests."], "values": {"formation_energy_eV_per_atom": -1.986, "energy_above_hull_meV_per_atom": 10, "cohesive_energy_eV_per_atom": 5.08, "band_gap_eV": 2.76, "gap_is_direct": false, "least_direct_gap_eV": 2.83, "density_g_per_cm3": 4.59, "volume_Å3_per_atom": 23.55, "magnetic_order": "none", "dimensions_of_bonding": 3, "is_polar": true, "nearest_neighbours_Å": {"Al–S": 2.23, "Cd–S": 2.66, "La–S": 2.87}, "neighbours": {"La": "8 S (7 at 2.87 to 3.07 and 1 at 3.59 Å)", "Cd": "6 S (3 at 2.66 and 3 at 2.76 Å) and 2 Cd at 3.10 Å [CdS₆ octahedron]", "Al": "4 S (1 at 2.23 and 3 at 2.26 Å) [AlS₄ tetrahedron, angles 105 to 114°]", "S1": "1 Al at 2.23 Å and 3 La at 2.95 Å", "S2": "2 Cd at 2.66 and 2.76 Å and 4 La (3 at 2.97 to 3.03 and 1 at 3.59 Å)", "S3": "1 Al at 2.26 Å and 3 La (1 at 2.87, 1 at 2.99 and 1 at 3.07 Å)"}, "shortest_distances_of_other_pairs_Å": {"La–Cd": 3.65, "La–Al": 3.69}, "lowest_mixture_of_other_formulas": [{"formula": "La9Al5S21", "space_group": "R3", "share_of_atoms": 0.583, "formation_energy_eV_per_atom": -2.112, "structure_is_from": "the Materials Project"}, {"formula": "La2S3", "space_group": "Pnma", "share_of_atoms": 0.25, "formation_energy_eV_per_atom": -2.517, "structure_is_from": "the Materials Project"}, {"formula": "CdS", "space_group": "P6_3mc", "share_of_atoms": 0.167, "formation_energy_eV_per_atom": -0.81, "structure_is_from": "the Materials Project"}], "energy_above_that_mixture_meV_per_atom": 10}, "structure": {"cell": {"a": 10.26, "c": 6.2}, "sites": [["La", "6c", 0.1405, 0.3775, 0], ["Cd", "2a", 0, 0, 0.2839], ["Al", "2b", "1/3", "2/3", 0.4206], ["S", "2b", "1/3", "2/3", 0.7811], ["S", "6c", 0.095, 0.2481, 0.5484], ["S", "6c", 0.1037, 0.5825, 0.273]], "relaxed_in": "r²SCAN", "before_relaxation": {"source": "a calculated one from the Materials Project", "space_group": "P6_3", "cell": {"a": 10.364, "c": 6.083}, "sites": [["La", "6c", 0.13, 0.3752, 0], ["Cd", "2a", 0, 0, 0.2577], ["Al", "2b", "1/3", "2/3", 0.4188], ["S", "2b", "1/3", "2/3", 0.7866], ["S", "6c", 0.086, 0.25, 0.5124], ["S", "6c", 0.1061, 0.5897, 0.2676]]}}, "notes_on_the_results": {"notes": ["DFT reaches this structure both by itself and after a learned potential has taken the relaxation's first steps. No distortion of lower symmetry was looked for, except any that an order of spins or orbitals brings, so the crystal may be unstable against one.", "Through its 8 S, La shares faces with 2 La and 2 Cd, edges with 4 La and 1 Al, and corners with 6 La, 2 Cd and 2 Al. Through its 6 S, Cd shares faces with 6 La and 2 Cd, and corners with 6 La. Through its 4 S, Al shares edges with 3 La, and corners with 6 La.", "The formation energy is relative to double hcp La, hcp Cd, fcc Al and orthorhombic S₈.", "The relaxed crystal is itself among the listed phases, one from the Materials Project, and the Materials Project or the COD lists a sample in its space group.", "No moments survive from a start with parallel spins.", "The band gap is indirect, from M to K. At their nearest, the two edges' k-points lie 0.20 Å⁻¹ apart. The least direct gap lies at a point near k = (0.4, 0.18, 0). Here k is in the reciprocal axes of the conventional cell."]}, "run_times": {"relaxation_and_ground_state": ["r²SCAN single point, 3 runs (24 atoms): from 31 s (96 k-points) to 88 s (36 k-points, spin-polarised) on 4 vCPUs, summing to 2.6 min.", "r²SCAN relaxation (24 atoms, 36 k-points, 7 steps): 3.0 min on 4 vCPUs (AMD EPYC 7R43).", "r²SCAN relaxation (24 atoms, 16 k-points, 6 steps): 4 s on one H100 GPU.", "r²SCAN single point with band energies, 3 runs (24 atoms, 36 k-points): from 55 s (bands at 36 k-points) to 2.5 min (bands at 28 k-points) on 4 vCPUs, summing to 5.1 min.", "r²SCAN single point with band energies (24 atoms, 36 k-points, bands at 29 k-points): 35 s on 16 vCPUs (AMD EPYC).", "Together these used 52 vCPU-minutes and 4 s of an H100."]}}